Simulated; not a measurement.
{"formula": "CdSe", "space_group": "P6_3mc", "property": "an insulator's quasiparticle gap, as photoemission measures it", "method": {"name": "G₀W₀, starting from the crystal as relaxed in r²SCAN+rVV10", "program": "dft", "settings": {"start": "PBE"}, "as_run": ["G₀W₀ from PBE, by the DFT code, on the structure that r²SCAN+rVV10 relaxed in the DFT code, with the screening's full dependence on frequency and without spin–orbit coupling or phonons."], "by_quantity": ["band gap, least direct gap: G₀W₀ from PBE"], "in_general": "One step of many-body perturbation theory corrects a starting functional's band edges for screened exchange and correlation. Excitons, phonons and spin–orbit coupling, which usually lower absorption edges, are left out. Started from r²SCAN it averaged 0.1 eV above 24 simple solids' measured gaps, and started from HSE06 0.3, scattering by 0.2. From r²SCAN, shallow filled d levels left gaps too narrow, by 1.4 eV in CuCl and 0.5 in ZnO, probably partly because our basis is incomplete. The DFT code calculates the quasiparticle levels. Our own scripts extrapolate them in plane waves and k-points, interpolate the corrections onto the crystal's denser bands, and for heavy atoms may estimate spin–orbit coupling from its effect in r²SCAN.", "caveats": ["One step of GW depends on its start. From PBE it usually leaves gaps too narrow, most with shallow filled d levels, or where it more than doubles PBE's gap."]}, "notes": ["G₀W₀ from PBE, by the DFT code, on the structure that r²SCAN+rVV10 relaxed in the DFT code, with the screening's full dependence on frequency and without spin–orbit coupling or phonons."], "structure": {"cell": {"a": 4.317, "c": 7.041}, "sites": [["Cd", "2b", "1/3", "2/3", 0], ["Se", "2b", "1/3", "2/3", 0.3759]], "relaxed_in": "r²SCAN+rVV10", "starting_structure": "a measured one from the Crystallography Open Database"}, "values": {"band_gap_by_G₀W₀_from_PBE_in_eV": 1.54, "least_direct_gap_by_G₀W₀_from_PBE_in_eV": 1.54, "excess_of_the_least_direct_gap_over_the_band_gap_by_G₀W₀_from_PBE_in_eV": 0}, "notes_on_the_results": {"notes": ["Band gap by G₀W₀: 1.54 eV, direct, at Γ.", "In PBE, G₀W₀'s two edge states lie 0.65 eV apart. With bare exact exchange in place of PBE's exchange and correlation they would lie 6.3 eV apart, so screening takes back 4.8 eV. The quasiparticles' weights Z are 0.74 at the top and 0.78 at the bottom.", "Convergence: 294 k-points, with the screening and the empty bands cut off at 100 eV, give an unconverged 1.37 eV. Extrapolating the mesh, from 144 and 294 points, changes that by +0.06 eV. Extrapolating the basis, by runs with harder PAW files and cutoffs of up to 400 eV on a coarser mesh, and by a remainder that is fitted to higher cutoffs in small cells, changes it by +0.11 eV. The numerical error is about ±0.07 eV, mostly from the k-mesh.", "Spin–orbit coupling narrows r²SCAN's gap by 0.11 eV."], "on_the_method": {"caveats": ["The numerical error is about ±0.07 eV, mostly from the k-mesh."], "uncertainty_of_the_calculation": {"band gap": "0.07 eV"}}}, "run_times": {"this_calculation": ["G₀W₀@PBE quasiparticle energies with their ground state, 4 runs (4 atoms): from 12 s (2×2×2 k-mesh, 294 bands, 100 eV screening cutoff) to 4.2 min (100 k-points, 294 bands, 100 eV screening cutoff) on 4 vCPUs (AMD EPYC), summing to 8.2 min.", "G₀W₀@PBE quasiparticle energies with their ground state, 3 runs (4 atoms): from 1.9 min (144 k-points, 294 bands, 100 eV screening cutoff) to 19 min (294 k-points, 294 bands, 100 eV screening cutoff) on 16 vCPUs, summing to 26 min.", "r²SCAN+rVV10 single point with band energies, 2 runs (4 atoms, 108 k-points): 8 s (bands at 21 k-points) and 9 s (bands at 30 k-points) on 4 vCPUs (Intel Xeon).", "r²SCAN single point, 2 runs (4 atoms): 3 s (108 k-points) and 7 s (486 k-points) on 4 vCPUs (Intel Xeon).", "r²SCAN single point with band energies, 2 runs (4 atoms, 108 k-points): 3 s (bands at 3 k-points) and 8 s (bands at 64 k-points) on 4 vCPUs (Intel Xeon).", "r²SCAN+SOC single point with band energies (4 atoms, 108 k-points, with a search for the band edges over many further k-points): 31 s on 16 vCPUs (Intel Xeon).", "Together these used 7.6 vCPU-hours."]}}